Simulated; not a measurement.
{"formula": "SrPt3Au2", "space_group": "P6/mmm", "property": "orbital make-up of the electronic states", "method": {"name": "r²SCAN, with Löwdin's projections of the states", "program": "our DFT code", "known_error": "In our tests on 61 crystals, our DFT code and VASP agreed within 0.05 eV on a centre and 1 point on a share nine times in ten, but another choice of orbitals often changes a share by 10 to 60% of itself, and typically moves a centre by 0.1 eV, or by 0.3 for an early metal's d and 0.7 for a metal's p."}, "notes": ["Our DFT code projects the states on free atoms' orbitals, made orthogonal by Löwdin's method, and our own script averages over energy, so counts and shares are approximate.", "A shell's centre is the mean energy of the middle 80% of its filled states, over all its element's atoms, and its marks are the means around their 10% and 90% points. Its count includes its share of the bonds, so a formally empty shell has one too.", "Energies are from the Fermi level, and states are counted down to −12 eV. A shell may have gaps between its marks, so its centre is a mean and needn't be a level. Weight in a distant band can pull a mark far out, and the centre too.", "Densities of states are of both spins, and are converged to about 5%, except beside narrow peaks and in dips. Those at the Fermi level are averaged over about 0.1 eV, so beside a steep edge they take in its tail.", "The rest of the states lies in shells that aren't named, such as most elements' outer s, or in no orbital, as between the atoms. Most metals' empty p shells aren't projected on, so their neighbours' counts and shares take in part of that weight.", "The empty d shell of Sr is projected on for the shares, and not for the counts.", "The d shell of Sr is wide enough to take in part of the neighbours' states, so its weight at the Fermi level can be too high.", "These states are calculated without spin–orbit coupling, which would split Au 5d and Pt 5d."], "structure": {"cell": {"a": 5.493, "c": 4.502}, "sites": [["Sr", "1a", 0, 0, 0], ["Pt", "3g", 0.5, 0, 0.5], ["Au", "2c", "1/3", "2/3", 0]], "relaxed_in": "r²SCAN", "starting_structure": "a calculated one from the Open Quantum Materials Database"}, "values": {"filled_shells": {"Pt 5d": {"electrons_per_atom": 9.1, "centre_eV": -2.75, "lower_mark_eV": -5.4, "upper_mark_eV": -0.8}, "Au 5d": {"electrons_per_atom": 9.7, "centre_eV": -4.45, "lower_mark_eV": -6.0, "upper_mark_eV": -2.0}}, "states_at_the_fermi_level_per_eV_per_atom": 0.51, "mean_states_per_eV_per_atom_in_ranges_from_the_fermi_level": {"−1.5 to 0 eV": 0.95, "−0.3 to 0 eV": 0.67, "0 to 0.3 eV": 0.39, "0 to 1.5 eV": 0.32}, "shares_at_the_fermi_level_percent": {"Pt 5d": 68, "Au 5d": 13, "Sr 4d": 3, "the rest": 16}, "states_at_the_fermi_level_per_eV_per_atom_of_its_element": {"Sr 4d": 0.084, "Pt 5d": 0.7, "Au 5d": 0.2}}, "ground_state": {"method": "r²SCAN", "program": "our DFT code", "energy_above_hull_meV_per_atom": 4, "magnetic_order": "none"}, "notes_on_the_results": {"notes": ["Within 1.5 eV of the Fermi level the density of states, per eV and atom and averaged over about 0.1 eV, is highest (1.59) at the lower end of that range. Within 1.5 eV of the Fermi level it is lowest (0.27) at +1.30 eV."]}, "run_times": {"this_property": ["Our DFT code, r²SCAN single point with density of states, 2 runs (6 atoms, 8×8×8 k-mesh, 2,940-point k-mesh for the density of states): 29 to 30 s each on 4 vCPUs (AMD EPYC).", "Of these, the runs added for the analysis of the shells (methods run: r²SCAN) used 2.0 vCPU-minutes.", "Of these, the runs added for the analysis of the Fermi level (methods run: r²SCAN) used 1.9 vCPU-minutes.", "A calculation may also rest on runs that weren't added for it."]}}